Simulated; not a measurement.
{"material": "NiAl(110) on HfO₂(001) (baddeleyite structure)", "family": "metal films on oxides and halides", "design": {"metal": "NiAl(110)", "substrate": "HfO2(001)"}, "interface": "NiAl(110) on HfO₂(001) (baddeleyite structure)", "metal_structure": "caesium chloride", "model": "A clean film on a clean face, at 0 K. It is strained to a common cell with at least six of its atoms to a layer, and never to a smaller one or a multiple of that, even where the two lattices match, so it usually meets the face at many different sites. The work of adhesion is the work to part them, or twice the metal's surface energy if that is less. The contact angle follows from it by the Young–Dupré equation.", "method": "r²SCAN+rVV10 with PAW at 450 eV, in the DFT code. The learned potential PET-MAD searched for the face's reconstruction and the film's placing, and DFT relaxed the lowest that it found, with the ceramic's lower half held and the film's outer layers rigid. There is no dipole correction. Each material's crystal and surface energy, and an insulator's band edges, were calculated once beforehand, and aren't among this design's timed runs.", "check_against_measurements": {"summary": "The work of adhesion was compared with published wetting, mostly read at second hand (Harding 1970, Ogino 1973, Li 1992, Gladkikh 2015, and others). Nearly all is of liquid drops, whose works were divided by 0.78, the median ratio of the liquids' measured tensions to the calculated surface energies. On 46 pairs, changes were 0.73 J/m² off, against 0.84 for predicting none, but changes of substrate alone were no better than predicting none, and Fe, Co and Ni on silica came out about 1 J/m² too low. So the least change is supported only for a change of metal. A single contact angle, fitted to all pairs, does better, at 0.60. Pairs that reacted in the laboratory were left out, though some are allowed here, such as Ti on MgO. The angle was not scored, and the height and the barrier are unchecked. Three pairs that were found later, on Y₂O₃ and BaTiO₃, were missed by 0.4 to 0.6 J/m², and leave those figures nearly as they are. Only 16 of the listed crystals were compared, so the rest are unchecked, as are films of Sb, Bi and compounds.", "properties": {"work of adhesion": {"bar": "missed, with an error in a change of 0.73 J/m² where at most 0.45 was allowed, and 73% of signs right where 80% were needed", "least_change_taken_as_resolved": "0.8 J/m²"}}, "failed": {"a work of adhesion's change between two substrates": "an error in a change of 0.68 J/m², against a bar of 0.45 and 0.60 for predicting no change"}}, "warnings": ["The film is perfectly ordered, and none of its elements is let gather at a face. Its contact angle is only formal."], "work_of_adhesion_J_per_m2": 1.29, "work_to_part_J_per_m2": 1.29, "work_to_part_before_sides_relax_J_per_m2": 1.96, "work_to_part_by_PET_MAD_J_per_m2": 0.86, "contact_angle_degrees": 111, "metal_surface_energy_J_per_m2": 2.0, "ceramic_surface_energy_mean_of_both_faces_J_per_m2": 2.01, "first_layer_above_highest_ceramic_atom_angstrom": 1.76, "first_layer_to_nearest_ceramic_atom": {"Al–O": {"least_angstrom": 1.81, "mean_angstrom": 2.2}, "Al–Hf": {"least_angstrom": 2.9, "mean_angstrom": 3.17}, "Ni–O": {"least_angstrom": 1.93, "mean_angstrom": 2.75}, "Ni–Hf": {"least_angstrom": 2.79, "mean_angstrom": 3.1}}, "in_the_top_angstrom_of_a_cell_of_the_bare_face": "2 O and 1 Hf", "area_angstrom2": 105.6, "film_principal_strains": [0.029, -0.0124], "angle_as_laid_between_film_shortest_in_plane_bond_and_face_shortest_repeat_degrees": 0.0, "k_mesh": [5, 2, 1], "electron_barrier_with_HSE06_edges_eV": 1.65, "ceramic_HSE06_gap_on_its_mesh_eV": 5.71, "barrier_range_over_the_middle_atoms_eV": 0.73, "barrier_definition": "The bulk's HSE06 conduction edge, lined up on the electrostatic potential at the slab's middle atoms, less the slab's r²SCAN+rVV10 Fermi level. The range is the span of those atoms' line-ups. That span is between single sites of a thin, relaxed slab, and isn't the mean's error. In 173 test designs the innermost atoms alone moved the mean by at most about 0.25 eV.", "bulk_HSE06_and_r2SCAN_edges_seconds_on_16_CPUs": 60, "crystals": ["HfO₂ is indexed in P21/c, with a = 5.092 Å, b = 5.184 Å, c = 5.259 Å, β = 99.3°, as DFT relaxed it.", "NiAl is indexed in Pm-3m, with a = 2.857 Å, as DFT relaxed it. It started from the Crystallography Open Database's entry 9008802, which PET-MAD relaxed first."], "structure_relaxed_by_PET_MAD": {"cell_angstrom": [[5.092, 0.0, 0.0], [0.0, 20.735, 0.0], [0.0, 0.0, 28.894]], "elements": ["O", "O", "O", "O", "O", "O", "O", "O", "Hf", "Hf", "Hf", "Hf", "Hf", "Hf", "Hf", "Hf", "O", "O", "O", "O", "O", "O", "O", "O", "O", "O", "O", "O", "O", "O", "O", "O", "Hf", "Hf", "Hf", "Hf", "Hf", "Hf", "Hf", "Hf", "O", "O", "O", "O", "O", "O", "O", "O", "O", "O", "O", "O", "O", "O", "O", "O", "Hf", "Hf", "Hf", "Hf", "Hf", "Hf", "Hf", "Hf", "O", "O", "O", "O", "O", "O", "O", "O", "O", "O", "O", "O", "O", "O", "O", "O", "Hf", "Hf", "Hf", "Hf", "Hf", "Hf", "Hf", "Hf", "O", "O", "O", "O", "O", "O", "O", "O", "Al", "Al", "Al", "Al", "Al", "Al", "Al", "Al", "Al", "Ni", "Ni", "Ni", "Ni", "Ni", "Ni", "Ni", "Ni", "Ni", "Al", "Al", "Al", "Al", "Al", "Al", "Al", "Al", "Al", "Ni", "Ni", "Ni", "Ni", "Ni", "Ni", "Ni", "Ni", "Ni", "Al", "Al", "Al", "Al", "Al", "Al", "Al", "Al", "Al", "Ni", "Ni", "Ni", "Ni", "Ni", "Ni", "Ni", "Ni", "Ni", "Al", "Al", "Al", "Al", "Al", "Al", "Al", "Al", "Al", "Ni", "Ni", "Ni", "Ni", "Ni", "Ni", "Ni", "Ni", "Ni"], "positions_angstrom": [[1.488, 1.514, 5.5], [1.488, 6.698, 5.5], [1.488, 11.882, 5.5], [1.488, 17.066, 5.5], [3.794, 4.166, 5.854], [3.794, 9.35, 5.854], [3.794, 14.534, 5.854], [3.794, 19.718, 5.854], [0.268, 0.239, 6.414], [0.268, 5.422, 6.414], [0.268, 10.606, 6.414], [0.268, 15.79, 6.414], [2.623, 2.762, 6.657], [2.623, 7.946, 6.657], [2.623, 13.13, 6.657], [2.623, 18.314, 6.657], [4.128, 1.546, 7.155], [4.128, 6.73, 7.155], [4.128, 11.913, 7.155], [4.128, 17.097, 7.155], [1.038, 3.871, 7.583], [1.038, 9.055, 7.583], [1.038, 14.238, 7.583], [1.038, 19.422, 7.583], [1.408, 1.202, 8.057], [1.408, 6.386, 8.057], [1.408, 11.57, 8.057], [1.408, 16.754, 8.057], [3.356, 3.508, 8.587], [3.356, 8.692, 8.587], [3.356, 13.876, 8.587], [3.356, 19.06, 8.587], [5.029, 2.372, 8.974], [5.029, 7.555, 8.974], [5.029, 12.739, 8.974], [5.029, 17.923, 8.974], [2.172, 4.947, 9.362], [2.172, 10.131, 9.362], [2.172, 15.315, 9.362], [2.172, 20.499, 9.362], [3.828, 0.927, 9.732], [3.828, 6.111, 9.732], [3.828, 11.295, 9.732], [3.828, 16.479, 9.732], [0.587, 3.844, 10.377], [0.587, 9.028, 10.377], [0.587, 14.212, 10.377], [0.587, 19.395, 10.377], [1.031, 1.332, 10.759], [1.056, 6.513, 10.742], [1.095, 11.665, 10.729], [1.065, 16.872, 10.663], [2.908, 4.256, 11.284], [2.942, 9.403, 11.211], [2.987, 14.571, 11.216], [2.923, 19.807, 11.256], [4.528, 0.279, 11.645], [4.564, 5.415, 11.654], [4.599, 10.501, 11.574], [4.626, 15.739, 11.556], [1.666, 2.866, 12.052], [1.742, 8.002, 12.044], [1.848, 13.121, 11.997], [1.669, 18.39, 11.967], [3.318, 1.657, 12.528], [3.412, 6.86, 12.515], [3.582, 12.026, 12.45], [3.334, 17.16, 12.319], [0.141, 3.922, 12.954], [0.21, 9.092, 12.896], [0.377, 14.32, 12.9], [0.12, 19.499, 12.958], [0.53, 1.277, 13.546], [0.659, 6.513, 13.499], [0.965, 11.77, 13.562], [0.647, 16.851, 13.326], [2.458, 3.584, 13.984], [2.722, 9.006, 13.837], [2.745, 13.998, 13.849], [2.441, 19.083, 13.868], [4.028, 2.384, 14.408], [4.261, 7.791, 14.299], [4.416, 12.936, 14.21], [4.069, 17.929, 14.096], [1.388, 5.058, 14.768], [1.8, 10.431, 14.83], [1.569, 15.43, 14.522], [1.206, 20.44, 14.685], [2.934, 0.733, 15.177], [2.88, 6.509, 15.191], [3.646, 11.382, 15.231], [3.217, 16.465, 15.104], [-0.295, 4.058, 15.403], [0.413, 9.047, 15.435], [0.297, 14.204, 15.458], [-0.024, 18.94, 15.546], [1.023, 2.44, 17.346], [2.78, 0.253, 17.079], [4.384, 4.629, 17.113], [0.719, 9.169, 17.241], [2.674, 6.891, 17.015], [4.04, 11.473, 17.079], [0.82, 16.238, 17.454], [2.451, 13.818, 17.415], [4.382, 18.61, 17.245], [3.526, 2.449, 17.585], [0.242, 0.247, 17.412], [1.84, 4.688, 17.537], [3.225, 9.213, 17.534], [0.146, 6.824, 17.506], [1.525, 11.49, 17.464], [3.274, 16.202, 17.202], [-0.107, 13.798, 17.356], [1.876, 18.62, 17.433], [2.625, 3.534, 19.446], [4.38, 1.243, 19.403], [0.922, 5.818, 19.435], [2.503, 10.428, 19.4], [4.264, 8.097, 19.359], [0.816, 12.751, 19.374], [2.62, 17.367, 19.325], [4.23, 15.068, 19.303], [0.957, 19.694, 19.354], [1.846, 1.228, 19.393], [3.522, 19.713, 19.291], [0.089, 3.559, 19.359], [1.7, 8.093, 19.339], [3.458, 5.817, 19.321], [-0.064, 10.412, 19.312], [1.698, 15.062, 19.382], [3.408, 12.704, 19.321], [0.045, 17.424, 19.352], [0.898, 2.381, 21.374], [2.596, 0.077, 21.374], [4.293, 4.684, 21.374], [0.898, 9.292, 21.374], [2.596, 6.988, 21.374], [4.293, 11.596, 21.374], [0.898, 16.204, 21.374], [2.596, 13.9, 21.374], [4.293, 18.508, 21.374], [3.445, 2.381, 21.374], [0.05, 0.077, 21.374], [1.747, 4.684, 21.374], [3.445, 9.292, 21.374], [0.05, 6.988, 21.374], [1.747, 11.596, 21.374], [3.445, 16.204, 21.374], [0.05, 13.9, 21.374], [1.747, 18.508, 21.374], [2.596, 3.533, 23.394], [4.293, 1.229, 23.394], [0.899, 5.836, 23.394], [2.596, 10.444, 23.394], [4.293, 8.14, 23.394], [0.899, 12.748, 23.394], [2.596, 17.356, 23.394], [4.293, 15.052, 23.394], [0.899, 19.66, 23.394], [1.747, 1.229, 23.394], [3.445, 19.66, 23.394], [0.05, 3.532, 23.394], [1.747, 8.14, 23.394], [3.445, 5.836, 23.394], [0.05, 10.444, 23.394], [1.747, 15.052, 23.394], [3.445, 12.748, 23.394], [0.05, 17.356, 23.394]]}, "structure_relaxed_by_DFT": {"cell_angstrom": [[5.092, 0.0, 0.0], [0.0, 20.735, 0.0], [0.0, 0.0, 28.894]], "elements": ["O", "O", "O", "O", "O", "O", "O", "O", "Hf", "Hf", "Hf", "Hf", "Hf", "Hf", "Hf", "Hf", "O", "O", "O", "O", "O", "O", "O", "O", "O", "O", "O", "O", "O", "O", "O", "O", "Hf", "Hf", "Hf", "Hf", "Hf", "Hf", "Hf", "Hf", "O", "O", "O", "O", "O", "O", "O", "O", "O", "O", "O", "O", "O", "O", "O", "O", "Hf", "Hf", "Hf", "Hf", "Hf", "Hf", "Hf", "Hf", "O", "O", "O", "O", "O", "O", "O", "O", "O", "O", "O", "O", "O", "O", "O", "O", "Hf", "Hf", "Hf", "Hf", "Hf", "Hf", "Hf", "Hf", "O", "O", "O", "O", "O", "O", "O", "O", "Al", "Al", "Al", "Al", "Al", "Al", "Al", "Al", "Al", "Ni", "Ni", "Ni", "Ni", "Ni", "Ni", "Ni", "Ni", "Ni", "Al", "Al", "Al", "Al", "Al", "Al", "Al", "Al", "Al", "Ni", "Ni", "Ni", "Ni", "Ni", "Ni", "Ni", "Ni", "Ni", "Al", "Al", "Al", "Al", "Al", "Al", "Al", "Al", "Al", "Ni", "Ni", "Ni", "Ni", "Ni", "Ni", "Ni", "Ni", "Ni", "Al", "Al", "Al", "Al", "Al", "Al", "Al", "Al", "Al", "Ni", "Ni", "Ni", "Ni", "Ni", "Ni", "Ni", "Ni", "Ni"], "positions_angstrom": [[1.488, 1.514, 5.5], [1.488, 6.698, 5.5], [1.488, 11.882, 5.5], [1.488, 17.066, 5.5], [3.794, 4.166, 5.854], [3.794, 9.35, 5.854], [3.794, 14.534, 5.854], [3.794, 19.718, 5.854], [0.268, 0.239, 6.414], [0.268, 5.422, 6.414], [0.268, 10.606, 6.414], [0.268, 15.79, 6.414], [2.623, 2.762, 6.657], [2.623, 7.946, 6.657], [2.623, 13.13, 6.657], [2.623, 18.314, 6.657], [4.128, 1.546, 7.155], [4.128, 6.73, 7.155], [4.128, 11.913, 7.155], [4.128, 17.097, 7.155], [1.038, 3.871, 7.583], [1.038, 9.055, 7.583], [1.038, 14.238, 7.583], [1.038, 19.422, 7.583], [1.408, 1.202, 8.057], [1.408, 6.386, 8.057], [1.408, 11.57, 8.057], [1.408, 16.754, 8.057], [3.356, 3.508, 8.587], [3.356, 8.692, 8.587], [3.356, 13.876, 8.587], [3.356, 19.06, 8.587], [5.029, 2.372, 8.974], [5.029, 7.555, 8.974], [5.029, 12.739, 8.974], [5.029, 17.923, 8.974], [2.172, 4.947, 9.362], [2.172, 10.131, 9.362], [2.172, 15.315, 9.362], [2.172, 20.499, 9.362], [3.828, 0.927, 9.732], [3.828, 6.111, 9.732], [3.828, 11.295, 9.732], [3.828, 16.479, 9.732], [0.587, 3.844, 10.377], [0.587, 9.028, 10.377], [0.587, 14.212, 10.377], [0.587, 19.395, 10.377], [1.025, 1.338, 10.736], [1.058, 6.52, 10.713], [1.085, 11.676, 10.691], [1.06, 16.876, 10.635], [2.914, 4.26, 11.265], [2.944, 9.418, 11.203], [2.969, 14.599, 11.216], [2.911, 19.834, 11.246], [4.526, 0.292, 11.665], [4.572, 5.432, 11.662], [4.608, 10.525, 11.603], [4.624, 15.754, 11.571], [1.675, 2.87, 12.065], [1.75, 8.009, 12.063], [1.825, 13.136, 12.011], [1.67, 18.398, 11.97], [3.312, 1.661, 12.507], [3.408, 6.858, 12.483], [3.54, 12.034, 12.411], [3.357, 17.213, 12.251], [0.174, 3.971, 12.93], [0.217, 9.111, 12.892], [0.333, 14.334, 12.891], [0.111, 19.512, 12.93], [0.518, 1.295, 13.529], [0.655, 6.536, 13.462], [0.892, 11.748, 13.469], [0.652, 16.864, 13.289], [2.465, 3.579, 13.955], [2.721, 8.979, 13.813], [2.687, 13.956, 13.849], [2.414, 19.049, 13.861], [4.001, 2.368, 14.446], [4.263, 7.78, 14.328], [4.373, 12.941, 14.214], [4.059, 17.921, 14.085], [1.378, 5.057, 14.732], [1.772, 10.425, 14.758], [1.545, 15.443, 14.527], [1.186, 20.437, 14.671], [2.903, 0.72, 15.142], [2.867, 6.481, 15.147], [3.612, 11.341, 15.172], [3.291, 16.36, 14.974], [-0.306, 4.057, 15.367], [0.412, 9.052, 15.402], [0.308, 14.148, 15.427], [-0.138, 19.023, 15.501], [1.04, 2.431, 17.281], [2.792, 0.232, 17.026], [4.366, 4.617, 17.065], [0.708, 9.156, 17.189], [2.658, 6.888, 16.961], [4.012, 11.443, 17.014], [0.83, 16.258, 17.333], [2.436, 13.808, 17.347], [4.386, 18.594, 17.208], [3.538, 2.43, 17.509], [0.26, 0.244, 17.338], [1.841, 4.667, 17.454], [3.201, 9.208, 17.456], [0.135, 6.805, 17.398], [1.5, 11.474, 17.389], [3.282, 16.187, 17.082], [-0.169, 13.727, 17.254], [1.883, 18.637, 17.376], [2.636, 3.533, 19.353], [4.397, 1.231, 19.314], [0.924, 5.811, 19.33], [2.484, 10.426, 19.309], [4.26, 8.085, 19.254], [0.806, 12.747, 19.282], [2.64, 17.347, 19.226], [4.234, 15.063, 19.198], [0.966, 19.689, 19.27], [1.876, 1.226, 19.306], [3.539, 19.709, 19.207], [0.087, 3.553, 19.278], [1.689, 8.083, 19.262], [3.462, 5.815, 19.235], [-0.098, 10.401, 19.227], [1.679, 15.059, 19.291], [3.401, 12.693, 19.236], [0.081, 17.412, 19.281], [0.903, 2.377, 21.275], [2.601, 0.073, 21.275], [4.298, 4.681, 21.275], [0.903, 9.289, 21.275], [2.601, 6.985, 21.275], [4.298, 11.593, 21.275], [0.903, 16.201, 21.275], [2.601, 13.897, 21.275], [4.298, 18.505, 21.275], [3.45, 2.377, 21.275], [0.055, 0.073, 21.275], [1.752, 4.681, 21.275], [3.45, 9.289, 21.275], [0.055, 6.985, 21.275], [1.752, 11.593, 21.275], [3.45, 16.201, 21.275], [0.055, 13.897, 21.275], [1.752, 18.505, 21.275], [2.601, 3.529, 23.296], [4.298, 1.225, 23.296], [0.904, 5.833, 23.296], [2.601, 10.441, 23.296], [4.298, 8.137, 23.296], [0.904, 12.745, 23.296], [2.601, 17.353, 23.296], [4.298, 15.049, 23.296], [0.904, 19.657, 23.296], [1.752, 1.225, 23.296], [3.45, 19.657, 23.296], [0.055, 3.529, 23.296], [1.752, 8.137, 23.296], [3.45, 5.833, 23.296], [0.055, 10.441, 23.296], [1.752, 15.049, 23.296], [3.45, 12.745, 23.296], [0.055, 17.353, 23.296]]}, "run_times": ["search of a film's placings with PET-MAD (168 atoms): 153 s on 16 vCPUs (AMD EPYC).", "r²SCAN+rVV10 relaxation of a slab, 5 runs (72 to 168 atoms): 107 to 2,645 s each on 16 vCPUs (AMD EPYC, Intel Xeon).", "r²SCAN+rVV10 levels of a slab (168 atoms): 210 s on 16 vCPUs (AMD EPYC)."]}